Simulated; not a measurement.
{"formula": "K2Te2", "space_group": "P6_3/mmc", "property": "Seebeck coefficient against doping and temperature", "of": {"carriers": "electrons"}, "method": {"name": "Boltzmann equation at a constant relaxation time, on HSE06's bands with spin–orbit coupling, as our own script fitted them to its levels and r²SCAN's", "program": "The DFT code and BoltzTraP2 26.3.1", "known_error": "In our tests on 16 doped crystals with gaps under 1 eV in r²SCAN, it missed 66 measured coefficients by 20 μV/K in the median, and nine in ten by under 70. Our checks add no k-points between the lines that a note describes, so a value can occasionally be off by several times what they show, above all where many bands cross near an edge, as in a supercell."}, "notes": ["Each mass is that of one parabolic band with as many electrons and the same conductivity or Seebeck coefficient.", "The values without an axis are for grains of all orientations side by side.", "While one sign of carrier conducts, the coefficient depends on how the relaxation time changes with energy, and not on its length. The second set of values has scattering in proportion to the density of states, which in doped crystals missed measurements by more, nearly always falling short, and sometimes had the wrong sign.", "Doping only moves the Fermi level in the static crystal's bands, which is crude at 10²¹ per cm³. Phonon drag and polarons are left out, and whether the crystal can be so doped or so heated isn't calculated.", "The remaining notes are on the crystal's structure and ground state.", "A real form can lie above another if it is made at high pressure or temperature. DFT can also misrank two forms, as r²SCAN puts rutile above anatase, and hcp Co above bcc.", "Without spin–orbit coupling, a narrow gap in r²SCAN+rVV10 of a compound of Sb, Te, Hg or Tl can be too wide as well as too narrow.", "With spin–orbit coupling a gap in r²SCAN+rVV10 is usually too narrow, so it needn't be nearer the real one than the gap without."], "structure": {"cell": {"a": 5.557, "c": 12.147}, "sites": [["K", "2a", 0, 0, 0], ["K", "2c", "1/3", "2/3", 0.25], ["Te", "4f", "1/3", "2/3", 0.6342]], "relaxed_in": "r²SCAN+rVV10", "starting_structure": "a calculated one from the Materials Project"}, "values": {"net_doping_per_cm3": [1e+18, 1e+19, 1e+20, 1e+21], "seebeck_coefficient_microvolt_per_K": {"300 K": [-388, -200, -68, -29], "600 K": [-487, -293, -127, -57], "900 K": [-550, -356, -178, -84]}, "seebeck_coefficient_with_scattering_by_density_of_states_microvolt_per_K": {"300 K": [-336, -150, -31, null], "600 K": [-424, -230, -68, null], "900 K": [-478, -282, -104, null]}, "seebeck_coefficient_by_axis_microvolt_per_K": {"a": {"300 K": [-386, -198, -64, -16], "600 K": [-482, -287, -119, -33], "900 K": [-539, -344, -164, -49]}, "c": {"300 K": [-391, -202, -72, null], "600 K": [-493, -298, -134, null], "900 K": [-561, -366, -190, -104]}}, "conductivity_over_relaxation_time_1e18_per_ohm_m_s": {"300 K": [0.061, 0.6, 5.0, null], "600 K": [0.054, 0.53, 4.7, 27], "900 K": [0.047, 0.47, 4.2, 26]}, "conductivity_over_relaxation_time_by_axis_1e18_per_ohm_m_s": {"a": {"300 K": [0.048, 0.46, 3.7, 16], "600 K": [0.041, 0.4, 3.4, 15], "900 K": [0.034, 0.34, 2.9, 14]}, "c": {"300 K": [0.089, 0.87, 7.6, null], "600 K": [0.081, 0.8, 7.2, null], "900 K": [0.073, 0.72, 6.7, 50]}}, "undoped_seebeck_coefficient_microvolt_per_K": {"600 K": -307, "900 K": -264}, "undoped_seebeck_coefficient_with_scattering_by_density_of_states_microvolt_per_K": {"600 K": -592, "900 K": -454}, "undoped_seebeck_coefficient_by_axis_microvolt_per_K": {"a": {"600 K": -194, "900 K": -199}, "c": {"600 K": -442, "900 K": -332}}, "undoped_conductivity_over_relaxation_time_1e18_per_ohm_m_s": {"600 K": 3e-05, "900 K": 0.0025}, "undoped_conductivity_over_relaxation_time_by_axis_1e18_per_ohm_m_s": {"a": {"600 K": 2.4e-05, "900 K": 0.0019}, "c": {"600 K": 4.1e-05, "900 K": 0.0037}}, "undoped_carriers_of_each_sign_per_cm3": {"600 K": 350000000000000.0, "900 K": 3.6e+16}, "fermi_level_above_the_conduction_band_bottom_eV": {"300 K": [-0.05, 0.02, 0.15, 0.49], "600 K": [-0.16, -0.04, 0.13, 0.47], "900 K": [-0.3, -0.12, 0.09, 0.45]}, "conductivity_mass_in_electron_masses": {"300 K": [0.46, 0.47, 0.56, null], "600 K": [0.52, 0.53, 0.6, 1.0], "900 K": [0.6, 0.61, 0.67, 1.1]}, "seebeck_mass_in_electron_masses": {"300 K": [0.44, 0.45, 0.5, 0.98], "600 K": [0.48, 0.48, 0.52, 0.96], "900 K": [0.52, 0.53, 0.57, 0.98]}, "highest_power_factor_over_relaxation_time_1e10_W_per_m_K2_s": {"300 K": null, "600 K": 8.8, "900 K": 18}, "doping_at_that_power_factor_per_cm3": {"300 K": null, "600 K": 1e+21, "900 K": 1e+21}, "seebeck_coefficient_at_that_power_factor_microvolt_per_K": {"300 K": null, "600 K": -57, "900 K": -84}, "with_a_coefficient_of_at_least_100_microvolt_per_K": {"highest_power_factor_over_relaxation_time_1e10_W_per_m_K2_s": {"600 K": 7.5, "900 K": 15}, "doping_at_that_power_factor_per_cm3": {"600 K": 9e+19, "900 K": 5e+20}, "seebeck_coefficient_at_that_power_factor_microvolt_per_K": {"600 K": -133, "900 K": -101}}, "gap_of_these_bands_eV": 1.19}, "ground_state": {"method": "r²SCAN+rVV10", "program": "dft", "energy_above_hull_meV_per_atom": 17, "magnetic_order": "none"}, "notes_on_the_results": {"notes": ["The bands are r²SCAN's, corrected by a fit to HSE06's own levels at 36 k-points. Near the edges the fit misses a point that is left out of it by about 1 meV, on average.", "The bands have a gap of 1.19 eV, against a gap of 0.73 eV in r²SCAN with spin–orbit coupling.", "The sums count the calculated bands' states within 1.2 eV of the band edges, with BoltzTraP2's limit on the Fermi function's argument (fd._FD_XMAX) set to 60. For the second set, our script finds the mean squared velocity at each energy in bins of 0.005 meV, on up to eight randomly shifted k-meshes.", "BoltzTraP2 interpolated the bands from 112 k-points that symmetry leaves distinct, and misses further points near the edges by about 1 meV. The crystal's lattice planes lie up to 12.1 Å apart, so each k-point near a band edge was put on a line of 12 across the zone, at right angles to those planes. As a check, the sums were repeated with lines of half as many, and with a Fourier series that is smoother from one line to the next, each time with other random shifts. That changes the given tables of Seebeck coefficients and conductivities by 5% or less, with a coefficient's size taken as at least 86 μV/K and at most 500. Any that it changes by over 5%, or doesn't give, is null, as is an axis's coefficient wherever its conductivity is. So is any mass or power factor that rests on one, or itself changes by over 10%, or whose best doping isn't settled.", "The undoped values hang on the gap, and the coefficient above all on the assumption that electrons and holes have the same relaxation time. At 600 and 900 K they hold only for a perfect crystal, since a real one's defects can outnumber so few carriers. At 300 K so few carriers cross the gap that they aren't given.", "The highest power factor is sought among the dopings of 10¹⁷ to 10²¹ per cm³ that give the coefficient the carriers' own sign, and leave the Fermi level within 0.5 eV of the gap. At 600 and 900 K it is still rising at one of those limits. At 600 and 900 K its coefficient is under 100 μV/K in size, so the carriers' own conduction of heat would leave a poor thermoelectric.", "The remaining notes are on the crystal's structure and ground state.", "The crystal lies 17 meV per atom above another structure of this formula, one built by analogy with a form of RbTe, in space group Pbam."]}, "run_times": {"this_property": ["r²SCAN single point, 2 runs (8 atoms): 7 s (32 k-points) and 8 s (147 k-points) on 4 vCPUs (AMD EPYC).", "r²SCAN single point with band energies, 2 runs (8 atoms, 108 k-points): 11 s (bands at 3 k-points) and 19 s (bands at 60 k-points) on 4 vCPUs (AMD EPYC).", "r²SCAN+SOC single point with band energies, 4 runs (8 atoms, 81 k-points): from 8 s (bands at 16 k-points) to 13 s (bands at 30 k-points) on 16 vCPUs (AMD EPYC), summing to 39 s.", "Gaussian-process model of a hybrid's correction to the bands, 3 runs: 1 s each on 4 vCPUs (AMD EPYC), summing to 3 s.", "HSE06+SOC single point with band energies, 2 runs (8 atoms, 18 k-points, light settings): 1.7 min (bands at 12 k-points) and 2.5 min (bands at 18 k-points) on 16 vCPUs (AMD EPYC).", "r²SCAN+SOC single point with band energies (8 atoms, 81 k-points, bands at 79 k-points): 33 s on 16 vCPUs (Intel Xeon).", "BoltzTraP2, band interpolation and Boltzmann transport, 3 runs (8 atoms, 6 bands): from 12 s (82 irreducible k-points) to 13 s (112 irreducible k-points) on 4 vCPUs (Intel Xeon), summing to 38 s.", "Together these used 91 vCPU-minutes."]}}